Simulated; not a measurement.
{"material": "amorphous Ga₂O₃", "defect": "interstitial H", "method": "These results are calculated by density functional theory, in the hybrid HSE06 unless a key names another functional. The film is modelled by 6 periodic cells, with no surface, which were chosen from 8 for a low energy and a wide gap. First the learned potential PET-MAD-S 1.6 quenched them from the melt at about 50 K/ps, with springs to keep hot anions from pairing. r²SCAN then aged each by keeping whichever of over 100 local disturbances lowered it, and r²SCAN+rVV10 relaxed it to zero stress. Plain r²SCAN then relaxed its atoms once more. Each site is a random hollow of a cell. The film only relaxes about the defect, and isn't melted or annealed with it, so an impurity that was there during growth may be bonded otherwise. The search can move the defect by a bond or more, and to another place at each charge. Our plane-wave PAW DFT code relaxed each charge at fixed volume and spin, first in r²SCAN (500 eV) from distorted starts and from the neighbouring charges' structures, and then in HSE06 (450 eV) from the best of those, at the k-point (¼, ¼, ¼), with Γ too for the band edges. Spin–orbit coupling and zero-point motion are left out. Charged cells have Kumagai and Oba's correction, and vertical levels that of Gake et al., both in our own code, with the film's dielectric constants from perturbation theory in r²SCAN, at Γ in one to three of its cells.", "known_error": "In our tests, mostly on vacancies, H and main-group guests in oxides and nitrides, a site's thermodynamic level in HSE06 moved by 0.05 eV in VASP at the same structures (root mean square), by 0.2 in a cell four times as large, and by 0.2 with 60% more starts, which moved a mean of six sites by 0.1. Most hardly moved, and a few by 1 eV or more. Those starts moved HSE06's vertical levels by 0.4 eV, and formation energies in both HSE06 and r²SCAN by 0.2, apart from two sites in Si₃N₄. Where we compared them, HSE06's gaps of such cells lay from about 1.5 eV under measured ones (SiO₂ and AlN) to about 1 over (Nb₂O₅), so whether a level near an edge is in a real film's gap isn't settled.", "check_against_measurements": "In HSE06, eleven vertical levels in amorphous oxides were 0.9 eV from measured absorption, photoemission and detrapping energies (root mean square), which misses our bar of 0.6, though an absorption also has the attraction that these leave out. The error in a change was 1.2 eV, against 2.1 for predicting none. HSE06's thermodynamic levels in two silicate glasses failed against redox potentials in melts: under 80% of pairs were in order, and changes were worse than predicting none. A melt compensates each charge and these cells don't, and the errors follow the defect's charge, by about 1 eV for each unit.", "definitions": "A level is the Fermi level at which two relaxed charges are equal in energy, whatever barrier lies between them. A vertical level keeps the atoms of its first charge, and has no attraction between electron and hole. Each method's edges are its own highest filled and lowest empty levels of the same cell with nothing added. They can be tail states, and they and the film's own traps can lie on the miscoordinated atoms that a fast quench leaves. U is the level at which a charge gains an electron less that at which it loses one. It is given only at sites where every carrier is on or beside the defect, so its mean needn't be the difference of the mean levels. A carrier counts as spread if under about half of it lies in a sphere of 15 atoms' volume. So small a cell can't hold a shallow, hydrogen-like state. A state with no unpaired electron is spin-restricted. Each method has its own state of each charge, which is the lowest that it found, except that one with a spread carrier has to be 0.7 eV lower to count, and one with a carrier trapped elsewhere 0.5 eV. Charges that weren't tried can be lower, as the film itself can trap further carriers. A bond is any contact within 0.45 Å of the covalent radii's sum that no third atom bridges at over 80°. Formation energies have the Fermi level at the method's own valence edge, and exchange atoms with H₂ molecules. They leave out what the glass itself gained, where undoing the defect shows a gain.", "charges_tried": ["+1", "0", "−1"], "sites": 6, "levels": [{"charges": "+1/0", "above_valence_edge_in_hse06_ev": null, "below_conduction_edge_in_hse06_ev": null, "above_valence_edge_by_site_in_hse06_ev": [null, null, null, null, null, null], "notes_on_hse06": ["At all 6 sites there is no value, as a carrier is spread over the cell at charge 0."]}, {"charges": "0/−1", "above_valence_edge_in_hse06_ev": null, "below_conduction_edge_in_hse06_ev": null, "above_valence_edge_by_site_in_hse06_ev": [null, null, null, null, null, null], "notes_on_hse06": ["At all 6 sites there is no value, as a carrier is spread over the cell at charge 0."]}, {"charges": "+1/−1", "above_valence_edge_in_hse06_ev": {"mean": 3.88, "standard_deviation": 0.26, "sites": 6}, "below_conduction_edge_in_hse06_ev": {"mean": -0.13, "standard_deviation": 0.23, "sites": 6}, "above_valence_edge_by_site_in_hse06_ev": [4.19, 3.68, 4.02, 3.68, 3.58, 4.1], "above_valence_edge_in_r2scan_ev": {"mean": 2.93, "standard_deviation": 0.25, "sites": 6}, "notes_on_hse06": ["At 4 of the 6 sites it lies above the conduction edge, so charge −1 is at best metastable."]}], "vertical_levels": [{"from_charge": "−1", "to_charge": "0", "above_valence_edge_in_hse06_ev": {"mean": 0.44, "standard_deviation": 0.38, "sites": 6}, "below_conduction_edge_in_hse06_ev": {"mean": 3.31, "standard_deviation": 0.42, "sites": 6}, "above_valence_edge_by_site_in_hse06_ev": [0.15, 0.23, 0.19, 0.28, 0.63, 1.13]}], "states_in_hse06": [{"charge": "+1", "sites_by_where_its_carriers_lie": {"on or beside the defect": 6}, "sites_where_it_is_the_lowest_of_the_charges_tried_somewhere_in_the_gap": 6, "sites_by_unpaired_electrons": {"0": 6}, "bonds_of_the_added_H": {"O": {"mean_number": 1.0, "mean_length_angstrom": 0.98}}, "formation_energy_in_hse06_ev": {"mean": -3.37, "standard_deviation": 0.52, "sites": 6}, "formation_energy_in_r2scan_ev": {"mean": -2.46, "standard_deviation": 0.52, "sites": 6}}, {"charge": "0", "sites_by_where_its_carriers_lie": {"some spread over the cell": 6}, "sites_where_it_is_the_lowest_of_the_charges_tried_somewhere_in_the_gap": 0}, {"charge": "−1", "sites_where_it_is_the_lowest_of_the_charges_tried_somewhere_in_the_gap": 2, "sites_by_unpaired_electrons": {"0": 6}, "bonds_of_the_added_H": {"Ga": {"mean_number": 1.2, "mean_length_angstrom": 1.63}, "O": {"mean_number": 0.2, "mean_length_angstrom": 0.96}}, "formation_energy_in_hse06_ev": {"mean": 4.38, "standard_deviation": 0.21, "sites": 6}, "formation_energy_in_r2scan_ev": {"mean": 3.4, "standard_deviation": 0.2, "sites": 6}}], "film": {"cells": 6, "atoms_in_a_cell": {"Ga": 42, "O": 63}, "atoms_of_all_its_cells_by_number_of_bonds_in_r2scan": {"Ga": {"4": 111, "5": 120, "6": 21}, "O": {"2": 10, "3": 322, "4": 46}}, "density_in_r2scan_rvv10_g_per_cm3": 5.35, "static_dielectric_constant_in_r2scan": 11.3, "electronic_dielectric_constant_in_r2scan": 3.55, "gap_in_hse06_ev": 3.75, "gap_in_r2scan_ev": 2.55, "cells_found_to_trap_one_hole_stably_with_nothing_added_in_hse06": "6 of 6", "level_of_that_hole_above_valence_edge_in_hse06_ev": {"mean": 0.84, "standard_deviation": 0.19, "sites": 6}, "cells_found_to_trap_one_electron_stably_with_nothing_added_in_hse06": "0 of 6"}, "run_times": ["a batch of r²SCAN relaxations in our DFT code, 98 runs (105 to 106 atoms): 14 to 1,000 s each on 16 vCPUs (AMD EPYC).", "a batch of r²SCAN single points in our DFT code, 6 runs (105 atoms): 9 to 13 s each on 16 vCPUs (AMD EPYC).", "a batch of HSE06 relaxations in our DFT code, 32 runs (2 to 106 atoms): 13 to 1,055 s each on 16 vCPUs (AMD EPYC).", "a batch of HSE06 single points in our DFT code, 12 runs (105 to 106 atoms): 29 to 302 s each on 16 vCPUs (AMD EPYC)."]}